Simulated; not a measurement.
{"formula": "Rb3NaU2S6", "space_group": "C2/m", "property": "magnetic ground state among collinear orders", "method": {"name": "r²SCAN+rVV10", "program": "dft", "known_error": "On compounds of Ce, Yb and the actinides in our tests, it told rightly whether a magnet has a net moment or is an antiferromagnet in 29 of 41, and gave moments to 30 of 43 that have no magnetic order. Its competing phases and elements may have used any of our builds. Put on one zero, their energies agreed within 0.13 meV per atom in nine of ten, but about one magnetic run in fifty ended in another state."}, "notes": ["The moments are spins alone, and a site's is that within a sphere whose radius is about 0.4 of its atom's shortest bond.", "A label such as S1 counts that element's sites, in the structure's order.", "The values with spin–orbit coupling rest on a further run, with no atom moved and the spins started along c. All the others leave it out. A small change in an actinide's spin doesn't show that the coupling matters little.", "The polarisation is averaged over about 0.1 eV.", "A partly filled 5f shell has several states in r²SCAN, and a calculation can end in one that is up to 0.1 eV per atom above the lowest, with another gap and another ranking of the magnetic orders.", "The moments on uranium are the spins alone, without the orbital moment, which opposes the spin and is usually as large or larger. The real moments on uranium, and their order, may be quite different, or they may vanish.", "The ground state's two gaps alone don't show whether spin–orbit coupling has inverted the bands.", "r²SCAN+rVV10 can give a metal moments that are too large, or that the real one lacks, and can choose the wrong order."], "caution": "Some of these results are doubtful; see the notes after them.", "values": {"magnetic_order": "ferromagnetic", "kind_of_order_is_decided_in_this_method": false, "net_moment_μB_per_formula_unit": 4.0, "magnetisation_T": 0.14, "site_moments_μB": {"U": 1.95, "S1": -0.07, "S2": -0.07}, "spin_polarisation_at_fermi_level_percent": 100, "whole_band_gap_of_the_insulating_spin_eV": 3.32, "with_spin_orbit": {"sizes_of_spin_moments_μB": {"U": 1.8}, "net_spin_moment_μB_per_formula_unit": 3.76}, "without_it_on_the_same_k_points": {"sizes_of_spin_moments_μB": {"U": 1.95}, "net_spin_moment_μB_per_formula_unit": 4.0}, "list_of_orders": [{"order": "parallel spins", "energy_meV_per_magnetic_atom": 0}, {"order": "spins opposed in none of the U–U pairs at 4.10 Å, none at 4.12 Å and all at 7.93 Å", "energy_meV_per_magnetic_atom": 0.1}, {"order": "spins opposed in half of the U–U pairs at 4.10 Å, none at 4.12 Å and none at 7.93 Å", "energy_meV_per_magnetic_atom": 25}, {"order": "spins opposed in half of the U–U pairs at 4.10 Å, none at 4.12 Å and all at 7.93 Å", "energy_meV_per_magnetic_atom": 25}, {"order": "spins opposed in all of the U–U pairs at 4.10 Å, all at 4.12 Å and none at 7.93 Å", "energy_meV_per_magnetic_atom": 95}]}, "structure": {"cell": {"a": 7.122, "b": 12.323, "c": 7.932, "beta": 107.24}, "sites": [["Rb", "2a", 0, 0, 0], ["Rb", "4g", 0, 0.3441, 0], ["Na", "2d", 0, 0.5, 0.5], ["U", "4h", 0, 0.1673, 0.5], ["S", "4i", 0.2068, 0, 0.6915], ["S", "8j", 0.2455, 0.32, 0.697]], "relaxed_in": "r²SCAN+rVV10", "starting_structure": "a calculated one from the Alexandria database"}, "ground_state": {"method": "r²SCAN+rVV10", "program": "dft", "energy_above_hull_meV_per_atom": 0}, "notes_on_the_results": {"notes": ["By their coarse meshes of k-points, the list's energies can be several meV off.", "The magnetic order is undecided, since the lowest states are too close to rank with confidence. One of them has opposed spins and no net moment, and the values are for another.", "This is the lowest state found from 14 collinear starts. The list's distances and energies, per U, are from rougher runs with fewer k-points, on the structure relaxed from parallel spins. With the full k-points, and relaxed only where that promised a gain, the best other state lies within 0.1 meV per U of it. The list leaves out further states, from +28 up.", "It is a half-metal, with its gap in the minority spin. r²SCAN puts the filled 5f levels of uranium too high and the empty ones too low, which can close a gap, and then makes its magnetic order and spin polarisation unreliable.", "The ground state's bands, in r²SCAN+rVV10, touch or overlap only slightly, and that functional can close a real gap."]}}